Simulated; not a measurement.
{"formula": "TlMnSbI6", "space_group": "P312", "property": "effective masses", "method": {"name": "r²SCAN+U+rVV10 without spin–orbit coupling or phonons, as the bare bands' conductivity masses, averaged over each edge's carriers at 300 K", "program": "The DFT code and BoltzTraP2 26.3.1", "known_error": "We have no test on magnets, whose masses depend strongly on the functional and the U."}, "notes": ["A carrier's mass is the harmonic mean over directions.", "The distance to the next band is the least at one k-point, among the states within 0.1 eV of the edge.", "Spin–orbit coupling on its heavy atoms can change the masses markedly.", "The moments are held in their order, which a real crystal may have lost at 300 K. Another order, even of nearly the same energy, can halve or double a heavy mass.", "These masses can depend strongly on the U, and with the same U two codes differed by a quarter in one of our tests. Real carriers in such a crystal may hop as small polarons, which are left out.", "The remaining notes are on the crystal's structure and ground state.", "In our tests on five chlorides and bromides, the gap in r²SCAN with a U was up to 1.5 eV too narrow.", "With spin–orbit coupling a gap in r²SCAN+U+rVV10 is usually too narrow, so it needn't be nearer the real one than the gap without.", "r²SCAN+U+rVV10 can choose the wrong magnetic order, or give one to a crystal that really has none."], "caution": "The crystal's structure or ground state is in some doubt; see the notes after the results.", "structure": {"cell": {"a": 7.602, "c": 7.402}, "sites": [["Tl", "1a", 0, 0, 0], ["Mn", "1d", "1/3", "2/3", 0.5], ["Sb", "1f", "2/3", "1/3", 0.5], ["I", "6l", 0.0112, 0.3716, 0.7328]], "relaxed_in": "r²SCAN+U+rVV10 (U = 1.7 eV on Mn)", "starting_structure": "a calculated one from the Alexandria database"}, "values": {"electron_mass_mₑ": 0.72, "electron_masses_by_direction_mₑ": {"in the ab plane": 0.84, "along c": 0.56}, "electron_density_of_states_mass_mₑ": 3.1, "effective_density_of_conduction_states_at_300_K_per_cm3": 1.4e+20, "distance_to_the_next_conduction_band_of_its_spin_eV": 0.0, "hole_mass_mₑ": 2.5, "hole_masses_by_direction_mₑ": {"in the ab plane": 2.3, "along c": 3.3}, "hole_density_of_states_mass_mₑ": 2.9, "effective_density_of_valence_states_at_300_K_per_cm3": 1.2e+20, "distance_to_the_next_valence_band_of_its_spin_eV": 0.0}, "ground_state": {"method": "r²SCAN+U+rVV10", "program": "dft", "energy_above_hull_meV_per_atom": 41, "magnetic_order": "antiferromagnetic"}, "notes_on_the_results": {"notes": ["The magnetic cell is twice as large as the crystal's primitive cell. That folds the bands, so the next band can be the same one, brought from another wavevector.", "The remaining notes are on the crystal's structure and ground state.", "The spins lie 7.4 Å or more apart and hardly couple, so they would be paramagnetic at all but the lowest temperatures.", "The ground state's band edges weren't searched for again with spin–orbit coupling, so its gap with that may be too wide."]}, "run_times": {"this_property": ["r²SCAN+U+rVV10 single point with band energies, 7 runs (18 atoms, 75 k-points, spin-polarised): from 19 s (bands at 1 k-point) to 9.2 min (bands at 320 k-points) on 16 vCPUs (Intel Xeon), summing to 29 min.", "BoltzTraP2, band interpolation and Boltzmann transport (18 atoms, 18 bands, 585 irreducible k-points): 8 s on 4 vCPUs (AMD EPYC).", "Together these used 7.9 vCPU-hours."]}}